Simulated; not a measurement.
{"formula": "W2Ga3Al4", "space_group": "C2/m", "property": "optical response and colour of a metal", "method": {"name": "r²SCAN", "program": "dft", "known_error": "In our tests on 21 metals, its reflectance near 633 nm missed the measured one by 4 percentage points in the median, but by 19 to 28 in copper, TiN and AuAl₂, and in an earlier test by 38 in VN."}, "notes": ["The spectrum is that of independent particles, without local fields or spin–orbit coupling. The free electrons' damping isn't calculated, but taken as 0.1 eV. The transitions between bands are smeared by 0.1 eV, and their lifetimes, which would smooth peaks and dips, are left out.", "A reflectance is a flat surface's at normal incidence, and the colour is that of its mirror reflection in daylight. They and ε are means over polarisations. The film is free-standing and has that mean ε, and the sunlight is AM1.5G. The sphere is far smaller than the wavelength, and a value for a range is a mean over photon energy.", "The lowest plasmon is taken as the first energy at which ε₁ rises through zero with an ε₂ under 2, or under 5 if that zero is sharp. The strongest peak of energy loss can lie far higher. Over 8 eV ε₁ often grazes zero, so the plasmon can be many eV wide, and another zero could have counted. Its energy hasn't been tested against measurement."], "values": {"unscreened_plasma_energy_of_free_electrons_eV": 3.13, "least_unscreened_plasma_energy_over_polarisations_eV": 2.93, "polarisation_of_plasmon_and_onset": "in the direction in which the crystal conducts best", "lowest_plasmon_eV": 18.0, "interband_onset_eV": null, "reflectance_percent": {"450 nm": 51, "550 nm": 49, "633 nm": 48, "650 nm": 48}, "permittivity_at_633_nm": {"ε1": 15, "ε2": 20}, "interband_ε2": {"0.5 eV": 22, "0.75 eV": 20, "1 eV": 20, "1.25 eV": 20, "1.5 eV": 21, "2 eV": 20, "3 eV": 24, "5 eV": 19}, "colour_CIELAB": {"L*": 75, "a*": 0, "b*": -2, "C*": 3}, "sunlight_absorbed_by_an_opaque_piece_percent": 50, "daylight_through_a_10_nm_film_percent": 20, "width_of_hyperbolic_range_eV": 0.0, "absorption_of_a_small_sphere_in_water_um2_per_um3": {"400 to 700 nm": 6.9, "700 to 1350 nm": 3.7}, "mean_interband_ε2_from_800_to_2500_nm": 20}, "structure": {"cell": {"a": 9.186, "b": 3.639, "c": 8.677, "beta": 111.15}, "sites": [["W", "4i", 0.348, 0, 0.7908], ["Ga", "2a", 0, 0, 0], ["Ga", "4i", 0.3289, 0, 0.4532], ["Al", "4i", 0.0154, 0, 0.6721], ["Al", "4i", 0.3274, 0, 0.1116]], "relaxed_in": "r²SCAN", "starting_structure": "a calculated one from the Alexandria database"}, "ground_state": {"method": "r²SCAN", "program": "dft", "energy_above_hull_meV_per_atom": 98, "magnetic_order": "none"}, "notes_on_the_results": {"notes": ["The free electrons' plasma energy is 3.13 eV (3.3 along b, 3.1 at 9° from c and 2.9 nearly perpendicular to the bc plane). The plasmon is given for light polarised in the direction in which the crystal conducts best. That polarisation's ε₁ first rises through zero at 0.64 eV, but with an ε₂ of 18 that is too damped to count as a plasmon. The lowest zero that is sharp, or has little loss, is the plasmon at 18.00 eV.", "Up to 8 eV, the mean ε₂ of the transitions between bands has a local peak of 26 at 3.6 eV. For light polarised in the direction in which the crystal conducts best, the ε₂ of the transitions between bands is already over 1 at 0.3 eV, the lowest energy that is looked at, so no onset is given. A clear window, in which it stays under 1 just above the plasmon, is looked for only where the plasmon lies under 5 eV.", "At 633 nm, by axis, ε is 9.8 + 17i along c, 17 + 14i along b and 19 + 28i perpendicular to the bc plane. Depending on the polarisation, the reflectance runs from 45 to 55%, a contrast of 10 points.", "The absorption of a small sphere of it in water has no strong, clear peak between 0.5 and 5 eV, but rises to 29 μm² per μm³ by 5 eV. The sphere's plasmon needs ε₁ near −3.5 and a small ε₂.", "From 3.57 eV to 4.48 eV, ε₁ is negative for one polarisation and positive for another, and that is the widest of several such stretches. But to count as hyperbolic it has to be larger in size than ε₂ in both, and no such range is 0.05 eV wide. Within that stretch it comes nearest at 3.99 eV, where ε is −3.2 + 22i nearly perpendicular to the bc plane and 3.9 + 28i at 9° from c."]}, "run_times": {"this_property": ["r²SCAN single point with independent-particle optics (9 atoms, 480 k-points, 240-point k-mesh for the optics, 93 bands, k·p interpolation between the k-points): 1.9 min on 4 vCPUs (Intel Xeon)."]}}